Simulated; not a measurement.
{"formula": "Cs2CrCl4", "space_group": "I4/mmm", "property": "magnetic ground state among collinear orders", "method": {"name": "r²SCAN+U+rVV10 (U = 1 eV on Cr)", "program": "dft", "known_error": "On oxides and halides with a U in our tests, it told rightly whether a magnet has a net moment or is an antiferromagnet in 158 of 184, missed measured ordered moments by 0.3 μB on average, and gave an order to 10 of 11 that really have none. Its competing phases and elements may have used one too. Put on one zero, their energies agreed within 0.13 meV per atom in nine of ten, but about one magnetic run in fifty ended in another state."}, "notes": ["The moments are spins alone, and a site's is that within a sphere whose radius is about 0.4 of its atom's shortest bond.", "The polarisation is averaged over about 0.1 eV.", "A real form can lie above another if it is made at high pressure or temperature. DFT can also misrank two forms, as r²SCAN puts rutile above anatase, and hcp Co above bcc."], "caution": "Some of these results are doubtful; see the notes after them.", "structure": {"cell": {"a": 5.114, "c": 16.462}, "sites": [["Cs", "4e", 0, 0, 0.3576], ["Cr", "2a", 0, 0, 0], ["Cl", "4c", 0, 0.5, 0], ["Cl", "4e", 0, 0, 0.1474]], "relaxed_in": "r²SCAN+U+rVV10 (U = 1 eV on Cr)", "starting_structure": "a calculated one from the Materials Project"}, "values": {"magnetic_order": "ferromagnetic", "kind_of_order_is_decided_in_this_method": false, "net_moment_μB_per_formula_unit": 4.0, "magnetisation_T": 0.22, "site_moments_μB": {"Cr": 3.5}, "spin_polarisation_at_fermi_level_percent": 100, "whole_band_gap_of_the_insulating_spin_eV": 5.78, "list_of_orders": [{"order": "parallel spins", "energy_meV_per_magnetic_atom": 0}, {"order": "spins opposed in none of the Cr–Cr pairs at 5.11 Å and all at 8.99 Å", "energy_meV_per_magnetic_atom": 0.0}, {"order": "spins opposed in half of the Cr–Cr pairs at 5.11 Å and half at 8.99 Å", "energy_meV_per_magnetic_atom": 30}, {"order": "spins opposed in 1/4 of the Cr–Cr pairs at 5.11 Å and 3/4 at 8.99 Å", "energy_meV_per_magnetic_atom": 35}, {"order": "spins opposed in all of the Cr–Cr pairs at 5.11 Å and half at 8.99 Å", "energy_meV_per_magnetic_atom": 48}]}, "ground_state": {"method": "r²SCAN+U+rVV10", "program": "dft", "energy_above_hull_meV_per_atom": 15}, "notes_on_the_results": {"notes": ["By their coarse meshes of k-points, the list's energies can be several meV off.", "The crystal lies 15 meV per atom above another structure of this formula, one built by analogy with a form of Rb₂CrCl₄, in space group Cmce.", "The magnetic order is undecided, since the lowest states are too close to rank with confidence. One of them has opposed spins and no net moment, and the values are for another. The pairs that Cl bridges at over 140° are Cr–Cl–Cr at 5.11 Å (180°).", "This is the lowest state found from five collinear starts. The list's distances and energies, per Cr, are from rougher runs with fewer k-points, on the structure relaxed from parallel spins. With the full k-points, and relaxed only where that promised a gain, the best other state lies 0.2 meV per Cr higher.", "The Cr ions lie on a symmetry axis and, by a rough count from the net moment, may have their d level partly filled, and no run started from a Jahn–Teller distortion that alternates from ion to ion. So r²SCAN+U+rVV10 could have missed a gap that needs such a distortion, or an order of the orbitals or charges.", "The electrons with a U may settle in several states, and this is the lowest that a search found in this cell.", "It is a half-metal, with its gap in the minority spin.", "The crystal comes out as a metal with its U, which suits insulators: a U favours moments, and an order of charges or orbitals that would open a gap can be missed."]}}